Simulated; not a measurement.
{"formula": "UO3", "space_group": "Pm-3m", "property": "point defect", "of": {"defect": "interstitial Li"}, "method": {"name": "DD-RSH-CAM supercell at one k-point, with the atoms held where r²SCAN left them after a search in PBEsol, and corrected for its size", "program": "VASP 6.6.1, with our DFT code for the band gap and the permittivities, and pydefect 0.10.1 for the correction"}, "notes": ["Charges from +1 to −1 were calculated, in a supercell of 48 atoms whose images lie 10.1 Å apart. There, at one mean-value k-point, away from Γ, VASP relaxed five defect structures with PBEsol, and then, with r²SCAN, the best at each charge that the defect held. A relaxation stops, often at its first step in the second functional, once it is predicted to gain under 4 meV more in the first or 8 meV in the second, and that gain is counted. One that runs out of steps may have up to 50 meV left. The size correction (after Kumagai and Oba) uses a static permittivity of 23.", "Only its likeliest places were calculated, so a lower one may have been missed. Only the nearest neighbours are listed, so longer bonds may be left out.", "The remaining notes are on the crystal's structure and ground state.", "A real form can lie above another if it is made at high pressure or temperature. DFT can also misrank two forms, as r²SCAN puts rutile above anatase, and hcp Co above bcc.", "Where empty 5f levels set the gap, that in r²SCAN can be far narrower than a hybrid functional's, and we haven't tested it against measurement.", "With spin–orbit coupling a gap in r²SCAN is usually too narrow, so it needn't be nearer the real one than the gap without."], "caution": "Some of these results are doubtful; see the notes after them.", "structure": {"cell": {"a": 4.14}, "sites": [["U", "1a", 0, 0, 0], ["O", "3d", 0.5, 0, 0]], "relaxed_in": "r²SCAN", "starting_structure": "a measured one from the Crystallography Open Database"}, "values": {"host_band_gap_eV": 4.54, "stable_charges": [1, 0], "transition_levels": [{"charges": "+1/0", "above_valence_band_eV": 2.0, "below_conduction_band_eV": 2.53}]}, "ground_state": {"method": "r²SCAN", "program": "our DFT code", "energy_above_hull_meV_per_atom": 19, "magnetic_order": "none"}, "notes_on_the_results": {"notes": ["The perfect crystal gains by a distortion that a defect or a carrier set off in another calculation, so it is probably unstable at 0 K, and these numbers are for the undistorted form.", "VASP then ran DD-RSH-CAM on three of the defect's structures and on the perfect cell, with the atoms held. Those are the states that were stable in r²SCAN or might become so, and the hybrid hasn't tested any other charge. The valence-band top is the perfect cell's highest level, moved by r²SCAN's step from its k-point to the true top, and the gap of 4.5 eV is DD-RSH-CAM's by our DFT code. These values leave out spin–orbit coupling, which narrows the ground state's gap by 0.84 eV. DD-RSH-CAM's share of exact exchange falls from 100% at short range to 17% at long range, which is the inverse of the crystal's electronic permittivity, and is half way between at 0.4 Å. Where a band edge is made of f levels, DD-RSH-CAM's gap can be far too wide. In our tests of CeO₂ and ThO₂, whose f shells are empty, it is 5.0 and 7.3 eV, where HSE06 gives 3.6 and 6.1.", "As the Fermi level rises through the gap, the defect's charge goes from +1 to 0. (+1/0) lies 2.00 eV above the valence-band top and 2.53 eV below the conduction-band bottom. No negative state was found to be stable in the gap.", "Counting from the valence-band top, the study from r²SCAN's energies, in HSE06's gap of 3.2 eV, has (+1/0) at 2.45 eV. That puts (+1/0) 0.79 eV below HSE06's conduction-band bottom.", "At a charge of +1, it has 4 O at 1.96 Å. At a charge of 0, with one unpaired electron and 90% of the atoms' spin on one U, it has 4 O at 1.96 Å.", "At a charge of 0, DD-RSH-CAM leaves a force of 1.6 eV/Å, net of any in the perfect cell, on an atom, so that state might gain up to some tenths of an eV by relaxing.", "Much of the conduction-band bottom lies on U, whose 5f levels r²SCAN misplaces, so the defect's levels are less sure than usual.", "The remaining notes are on the crystal's structure and ground state.", "The crystal lies 19 meV per atom above another structure of this formula, one from our own calculations in space group I4/mmm."], "on_the_method": {"known_error": "This sort of defect wasn't checked systematically, but donors' levels deeper than 0.1 eV were 0.4 eV from measured ones on average, and anion vacancies' 0.2 eV."}}, "run_times": {"this_property": ["Our DFT code, r²SCAN DFPT permittivity and Born charges with their ground state (4 atoms, 256 k-points, 256-point k-mesh for the field's response in a reduced basis, 800-point k-mesh for the sum of the electric susceptibility): 34 s on 4 vCPUs (AMD EPYC).", "Our DFT code, RPA@r²SCAN dielectric matrix at one q-point with its ground state (4 atoms, 2×2×2 k-mesh, 637 empty bands, 150 eV screening cutoff): 7 s on 4 vCPUs (Intel Xeon).", "Our DFT code, DD-RSH-CAM single point (4 atoms, 128 k-points): 18 s on 16 vCPUs (Intel Xeon).", "Our DFT code, r²SCAN single point (4 atoms, 128 k-points): 2 s on 4 vCPUs (AMD EPYC).", "Our DFT code, HSE06 single point (4 atoms, 128 k-points): 5 s on 16 vCPUs (Intel Xeon).", "Our DFT code, r²SCAN single point with band energies (4 atoms, 256 k-points, bands at 4 k-points): 6 s on 4 vCPUs (Intel Xeon).", "Our DFT code, r²SCAN DFPT Γ-point phonons, permittivity and Born charges with their ground state (4 atoms, 256 k-points, 256-point k-mesh for the field's response in a reduced basis, 800-point k-mesh for the sum of the electric susceptibility): 91 s on 4 vCPUs (Intel Xeon).", "pydefect, finite-size charge corrections, 9 runs: 2 to 3 s each on 4 vCPUs, summing to 19 s.", "Its runs, timed or not, include those on the perfect crystal, and the semilocal search for the defect's structures."]}}